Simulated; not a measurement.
{"formula": "Ca5Bi3O", "space_group": "I4/mcm", "property": "surface energy and work function", "of": {"face": "(1 0 1)", "termination": "half a plane of Ca, with Bi at 1.08 Å beneath it as cut"}, "method": {"name": "r²SCAN+rVV10 on a slab", "program": "dft", "known_error": "In our r²SCAN tests, work functions were 0.2 eV too low on average and up to 0.7 (37 faces of 16 crystals), and five elements' mean surface energies within 21% of measurement; compounds' are untested."}, "notes": ["The surface stress is rough: in our test on one face of a metal, it went from 0.8 to 1.9 N/m with the mesh and the thickness.", "The cut leaves half of one plane on each side, and a face that ends in a whole plane can have very different values.", "The cut breaks 17.2 Ca–Bi (3.18 to 3.63 Å), 14.3 Ca–Ca (3.42 to 3.90 Å) and 1.4 Ca–O (2.21 Å) bonds per nm², for the two new faces together.", "The slab is bare and stoichiometric. A learned potential (PET-OMat) chose its cut and starting positions, from which r²SCAN+rVV10 relaxed it. A reconstruction may have been missed, and no other thickness was tried.", "The values leave out spin–orbit coupling."], "structure": {"cell": {"a": 8.345, "c": 14.527}, "sites": [["Ca", "4c", 0, 0, 0], ["Ca", "16l", 0.1451, 0.6451, 0.154], ["Bi", "4a", 0, 0, 0.25], ["Bi", "8h", 0.3509, 0.8509, 0], ["O", "4b", 0, 0.5, 0.25]], "relaxed_in": "r²SCAN+rVV10", "starting_structure": "a calculated one from the Alexandria database", "slab": {"atoms": 72, "thickness_A": 14.5, "surface_cell": {"a": 9.36, "b": 15.06, "gamma": 97.3}}}, "values": {"surface_energy_J_per_m2": 0.82, "work_function_eV": 2.75, "tensile_surface_stress_averaged_over_directions_N_per_m": 0.3, "outer_atoms_move_out_from_slab_middle_A": {"Ca": -0.39}}, "ground_state": {"method": "r²SCAN+rVV10", "program": "dft", "energy_above_hull_meV_per_atom": 19, "magnetic_order": "none"}, "notes_on_the_results": {"notes": ["Another cut of this face gives 0.74 J/m²."]}, "run_times": {"this_property": ["The learned potential PET-OMat, first guess at the structure, which DFT may not use (18 atoms): 7 s on 4 vCPUs (Intel Xeon).", "The learned potential PET-OMat, screening and relaxations of candidate slabs, 3 runs (at most 112 atoms): from 43 s (1 face) to 5.0 min (13 faces) on 16 vCPUs, summing to 7.2 min.", "r²SCAN+rVV10 relaxation in a fixed cell, 4 runs (cell with vacuum): from 57 s (54 atoms, 15 k-points, 5 steps) to 3.5 min (72 atoms, 12 k-points, 12 steps) on 16 vCPUs, summing to 7.7 min.", "r²SCAN+rVV10 single point, 2 runs: 5.9 min (18 atoms, 448 k-points) and 6.3 min (54 atoms, 28 k-points, cell with vacuum) on 4 vCPUs (Intel Xeon).", "r²SCAN+rVV10 single point, 4 runs: from 38 s (36 atoms, 49 k-points, cell with vacuum) to 5.2 min (72 atoms, 24 k-points, cell with vacuum) on 16 vCPUs, summing to 9.8 min.", "r²SCAN+rVV10 single point (36 atoms, 216 k-points): 7 s on one H100 GPU.", "r²SCAN+rVV10 single point with band energies (72 atoms, 24 k-points, bands at 14 k-points, cell with vacuum): 13 min on 16 vCPUs (Intel Xeon).", "Together these used 11 vCPU-hours and 7 s of an H100.", "These runs were for 4 cuts of its faces together."]}}